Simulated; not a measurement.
{"formula": "MnTiO3", "space_group": "R-3", "property": "the electronic and static permittivities, Born charges and optical vibrations at Γ", "method": {"name": "the dielectric response, starting from the crystal as relaxed in revPBE", "program": "our DFT code", "run_in": "revPBE", "as_run": ["Our DFT code calculated the response to a field and the vibrations at Γ by perturbation theory in revPBE, for the relaxed crystal, in its magnetic order."], "by_quantity": ["birefringence: revPBE, of the electrons alone, at long wavelengths; in size", "refractive index: revPBE, of the electrons alone, at long wavelengths"], "in_general": "Perturbation theory gives the electronic permittivity and, except in most magnets, the Born charges. Where it can't take the ground state's functional, another stands in. Harmonic vibrations give the ions' part. Against measurements, r²SCAN's electronic permittivity was typically 5% off (HSE06's 2%), at worst 31% high or 66% low, and the top frequency 3%. Across 120 crystals, r²SCAN's static permittivity was typically 4% off below 20, and 21% above. Our DFT code gives the electrons' response and force constants. A repeat uses VASP. Our own scripts take slopes where runs give only forces or Berry phases, impose symmetry and sum rules, find the modes, and apply Gonze and Lee's formulas."}, "notes": ["Our DFT code calculated the response to a field and the vibrations at Γ by perturbation theory in revPBE, for the relaxed crystal, in its magnetic order."], "values": {"electronic_permittivity": 7.8, "static_permittivity": 30.4, "refractive_index": 2.793, "birefringence": 0.177, "lowest_optical_vibration_at_Γ_in_cm⁻¹": 140, "highest_vibration_at_Γ_without_the_longitudinal_shift_in_cm⁻¹": 623, "highest_vibration_at_Γ_with_the_longitudinal_shift_in_cm⁻¹": 657}, "structure": {"cell": {"a": 5.175, "c": 14.468}, "sites": [["Mn", "6c", 0, 0, 0.1424], ["Ti", "6c", 0, 0, 0.3539], ["O", "18f", 0.0136, 0.3723, 0.9222]], "relaxed_in": "revPBE", "starting_structure": "a measured one from the Crystallography Open Database"}, "notes_on_the_results": {"notes": ["Electronic permittivity ε∞, with the ions held: 8.13 in the plane of a and b and 7.15 along c, with a mean of 7.80. Well below the gap and above the vibrations, the mean gives a refractive index of 2.793, and the birefringence is 0.177, with the lower index for a field along c.", "Born charges in e, as means over directions: Mn +2.71, Ti +5.11 (principal values +3.62, +5.85 and +5.85), O −2.61 (principal values −3.92, −2.54 and −1.36).", "Static permittivity, with the ions free and the cell held: 33.7 in the plane of a and b and 24.0 along c, with a mean of 30.4. Of the 22.6 that the ions add to the mean, 9.04 comes from the vibration at 247 cm⁻¹ (kinetic energy 71% O and 24% Ti), 4.37 from that at 191 cm⁻¹ (54% Mn and 43% O) and 3.20 from that at 183 cm⁻¹ (58% Mn, 21% Ti and 21% O). The polar vibrations' mean frequency, weighted by what each adds and taken over inverse squares, is 238 cm⁻¹.", "Optical vibrations at Γ, without the longitudinal shift, run from 140 to 623 cm⁻¹, and number 27. The lowest one's kinetic energy is 90% Mn, and the highest one's 94% O. With the field that a long polar wave brings, the highest frequency in any direction is 657 cm⁻¹, and that vibration's kinetic energy is 83% O and 17% Ti."]}, "run_times": {"this_calculation": ["Our DFT code, revPBE DFPT Γ-point phonons, permittivity and Born charges with their ground state (10 atoms, 162 k-points, 648-point k-mesh for the field's response in a reduced basis, spin-polarised): 3.5 min on 16 vCPUs (AMD EPYC)."]}}